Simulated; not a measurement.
{"material": "amorphous As₃₀Ge₁₈Te₅₂", "nominal_atomic_percent": {"As": 30.0, "Ge": 18.0, "Te": 52.0}, "how_its_cells_were_made": "A learned potential (a NEP) cooled 6 melts of about 100 atoms (starting temperature 1200 K) at 0.7 K/ps, under 0.3 GPa, and another, PET-MAD, annealed them. VASP, in r²SCAN+rVV10 without spin, then relaxed each glass's atoms and volume at 0 K. The melts were cooled under a load, which was chosen to bring six trial glasses near their measured densities. So fast a quench leaves more disorder than a real glass has, and the composition may really crystallise or unmix.", "cells": 6, "density": {"method": "The volume that VASP's r²SCAN+rVV10 gave after the learned potential's quench.", "known_error": "It was about 4% under the measured density in 32 chalcogenide glasses and films.", "g_per_cm3": 5.25}, "thermal_conductivity": {"method": "Calculated by the harmonic theory of Allen and Feldman, in r²SCAN+rVV10 without spin, by our plane-wave PAW DFT code. That relaxed each cell's atoms again at its volume, to 0.003 eV/Å, and found its force constants by perturbation theory, at 300 eV and Γ. They were interpolated to 4×4×4 wavevectors, with the long-ranged forces of the Born charges. Those forces are left out in cells 2, 3, 4 and 6, and the levels there are smeared by 0.05 eV. A mode's diffusivity sums its couplings to the others by the heat flux, and we gave that sum's delta function a Gaussian's standard deviation of 0.32 to 0.33 meV, which is four spacings of the lower half of the modes. The modes have Bose–Einstein statistics, and the structure is frozen at every temperature. Anharmonicity, the long free paths of sound waves, any electrons' heat and a film's interfaces are left out.", "known_error": "It usually reads low, and it failed its check on changes. For about 35 chalcogenide glasses and films at room temperature, it gave a median of about 0.75 of the measured value, and 0.6 to 1.15 for eight in ten. Most bulk selenides read about 0.7, as did Ge₂Sb₂Te₅, the best-measured film, while one laboratory's films and two Te-rich glasses mostly read high. It followed the changes among bulk Ge–Ga–Se glasses, but among like tellurides it did worse than assuming none. Other temperatures are unchecked, and many such glasses soften or crystallise below 600 K.", "numerical_tests": "In tests on about ten chalcogenide cells, another k-point moved the value at 300 K by up to 4%, and the recommended 500 eV by about 1% at most. Leaving out the Born charges' forces lowered it by 2 to 6%. VASP's force constants, with our own sum, gave 7% more in one cell. Twice the atoms moved GeSe₂'s by −1 ± 3%.", "cautions": ["Some of these results are doubtful; see the notes after them."], "at_300_k_w_per_m_k": 0.128, "its_standard_error_over_the_cells": 0.004, "by_cell_at_300_k_w_per_m_k": {"1": 0.131, "2": 0.119, "3": 0.136, "4": 0.12, "5": 0.143, "6": 0.121}, "thermal_diffusivity_at_300_k_mm2_per_s": 0.104, "by_temperature_w_per_m_k": {"100 K": 0.12, "150 K": 0.125, "200 K": 0.127, "250 K": 0.128, "300 K": 0.128, "400 K": 0.129, "500 K": 0.129, "600 K": 0.129}, "notes_on_the_results": {"cautions": ["In cell 1, some interpolated modes away from Γ are imaginary, and are left out.", "Cell 3: Its response to a field was very uneven, or off by over 10% by the program's estimate, so it was run again without the field."]}}, "minimum_thermal_conductivity": {"method": "Cahill and Pohl's formula, for comparison, with the speeds of sound from Voigt's averages of VASP's r²SCAN+rVV10 elastic constants. For those a learned potential proposed how the ions follow a strain.", "known_error": "It reads high. For about 35 chalcogenides, the value at 300 K was a median 1.3 times the measured one, and 1.1 to 2.1 for eight in ten. Such cells' Young's moduli average about 14% under the measured ones, so the speeds are probably a little low.", "longitudinal_and_transverse_speeds_km_per_s": [2.25, 1.23], "at_300_k_w_per_m_k": 0.25, "at_high_temperature_w_per_m_k": 0.26}, "thermodynamics": {"method": "Our harmonic sums over the same r²SCAN+rVV10 modes of our DFT code, at constant volume.", "known_error": "They weren't checked against measurements. They leave out anharmonicity, expansion, the glass transition and the configurational entropy.", "heat_capacity_j_per_g_k": {"100 K": 0.186, "150 K": 0.213, "200 K": 0.226, "250 K": 0.232, "300 K": 0.236, "400 K": 0.24, "500 K": 0.241, "600 K": 0.242}, "vibrational_entropy_at_300_k_j_per_k_and_mole_of_atoms": 45.0, "zero_point_energy_mev_per_atom": 22.3}, "vibrations": {"method": "Our sums over the same harmonic r²SCAN+rVV10 modes and Allen–Feldman diffusivities of our DFT code, with the cells pooled. A participation ratio is 1 where all atoms share a mode's energy equally.", "known_error": "They weren't checked against measurements. In four cells of various glasses, VASP's wavenumbers agreed within about 5 cm⁻¹ (root mean square). So small a cell describes the lowest band poorly, and overstates a localised mode's participation ratio.", "columns": ["per cent of the modes", "their mean diffusivity in mm²/s", "per cent of the conductivity at 300 K", "their mean participation ratio at Γ", "per cent of the infrared intensity at Γ, by the Born charges of cells 1 and 5"], "by_wavenumber_per_cm": {"0 to 20": [2.9, 0.457, 13.2, 0.34, 1.0], "20 to 40": [10.4, 0.262, 27.2, 0.41, 3.8], "40 to 60": [13.8, 0.183, 25.3, 0.41, 7.0], "60 to 80": [13.9, 0.126, 17.4, 0.42, 8.7], "80 to 100": [9.9, 0.085, 8.3, 0.37, 8.5], "100 to 120": [5.4, 0.041, 2.2, 0.23, 5.7], "120 to 140": [4.3, 0.021, 0.9, 0.11, 11.3], "140 to 160": [5.5, 0.016, 0.9, 0.11, 12.2], "160 to 180": [4.6, 0.012, 0.5, 0.08, 6.2], "180 to 200": [7.9, 0.017, 1.3, 0.12, 12.8], "200 to 220": [8.6, 0.02, 1.6, 0.14, 12.0], "220 to 240": [7.3, 0.015, 1.0, 0.1, 6.7], "240 to 260": [4.2, 0.008, 0.3, 0.06, 2.7], "260 to 280": [1.1, 0.003, 0.0, 0.04, 1.4]}}, "run_times": ["r²SCAN+rVV10 relaxation, perturbation theory with a field and Allen–Feldman sums in our DFT code, 3 runs (100 atoms): 1,210 to 2,618 s each on 16 vCPUs (AMD EPYC).", "r²SCAN+rVV10 relaxation, perturbation theory and Allen–Feldman sums in our DFT code, 4 runs (100 atoms): 994 to 2,658 s each on 16 vCPUs (AMD EPYC)."]}